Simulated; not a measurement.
{"material": "MoTe₂ on ZrSe₃", "family": "stacked monolayers of unlike semiconductors", "design": {"first": "ZrSe3", "second": "MoTe2"}, "what": "The band offsets of one monolayer on another. The barrier for an electron is the second sheet's conduction edge less the first's, and for a hole the first's valence edge less the second's. Where a sheet's two faces are of different elements, the one named last faces the other sheet. A polar sheet's free structure may be given either way up. No sheet's stability was tested. Structures are Cartesian, in Å.", "method": "Each free sheet is relaxed in r²SCAN+rVV10 within its structure type, after a rough relaxation in PBEsol. Its band edges against the vacuum are HSE06's, with r²SCAN's shift by spin–orbit coupling. A slightly strained common cell, relaxed in r²SCAN+rVV10, adds the dipole that joining makes. It stands for a twisted or incommensurate stack, on which the spacing and binding depend. The sheets' mixing of states and screening of each other are left out, as are excitons, and an alloy is one ordered cell. All is in VASP, without spin polarisation.", "check_against_measurements": {"summary": "No barrier for electrons was scored against a measurement in this family. Five between dichalcogenides of Mo, W or Pt were missed by 0.07 eV on average (Baranowski 2017, Li 2021, Catanzaro 2023, Zhao 2024, Zhang 2025). The one that was found for another sheet, from MoS₂ into BN, is converted from two measurements for holes that disagree (Xing 2020, Huberich 2026), and the calculation is 1.3 eV under their mean. The barrier for holes failed its check, mostly through doubtful measurements that it missed by up to 2.8 eV, as from WSe₂ into SnS₂ (Zribi 2019). It was 0.4 to 0.5 eV too small into BN from three dichalcogenides (Ulstrup 2019, Sushko 2020, Magorrian 2022), and 0.4 too large from MoSe₂ into PbI₂ (Xiao 2020). From WS₂ into GaS it is 0.97 eV, against 0.58 for stoichiometric GaS and 0.92 for a sulphur-poor film (Lu 2021). The least change below is a guess from those misses. No binding energy was checked.", "properties": {"barrier for electrons": {"bar": "unchecked", "least_change_taken_as_resolved": "0.6 eV"}}, "failed": {"barrier for holes": "an error in a change of 1.12 eV, against a bar of 0.35 and 1.07 for predicting no change, mostly through three doubtful measurements among nine"}}, "first": {"name": "ZrSe3", "formula": "ZrSe3", "structure_type": "chains of trigonal prisms, like ZrSe₃", "edges_against_the_facing_vacuum_eV": {"r2SCAN": {"valence": -5.631, "conduction": -4.781}, "HSE06": {"valence": -5.872, "conduction": -4.564}, "HSE06_with_spin_orbit_shift": {"valence": -5.779, "conduction": -4.558}}, "edges_in_this_cell's_zone": ["Γ", "0.58 Å⁻¹ from Γ"], "gap_eV": 1.222, "least_direct_gap_eV": 1.316, "vacuum_rise_from_far_to_facing_side_eV": 0.0, "before_relaxing": {"symbols": ["Zr", "Se", "Se", "Se", "Zr", "Se", "Se", "Se"], "cell": [[3.77, 0.0, 0.0], [0.0, 5.41, 0.0], [0.0, 0.0, 20.20238]], "positions": [[2.8275, 0.740069, 8.630233], [0.9425, 1.890623, 7.0], [2.8275, 3.430398, 9.604625], [0.9425, 4.950692, 7.056215], [0.9425, 3.436459, 11.572147], [0.9425, 0.74613, 10.597755], [2.8275, 2.285904, 13.20238], [2.8275, 4.635835, 13.146165]]}, "relaxed": {"symbols": ["Zr", "Se", "Se", "Se", "Zr", "Se", "Se", "Se"], "cell": [[3.763781, 0.0, 0.0], [0.0, 5.453173, 0.0], [0.0, 0.0, 20.240007]], "positions": [[2.822836, 0.739144, 8.64573], [0.940945, 1.901928, 7.0], [2.822836, 3.465939, 9.609542], [0.940945, 5.005818, 7.026639], [0.940945, 3.470714, 11.594277], [0.940945, 0.743919, 10.630465], [2.822836, 2.307929, 13.240007], [2.822836, 4.657212, 13.213368]]}}, "second": {"name": "MoTe2", "formula": "MoTe2", "structure_type": "trigonal prisms, like MoS₂", "edges_against_the_facing_vacuum_eV": {"r2SCAN": {"valence": -5.036, "conduction": -3.867}, "HSE06": {"valence": -5.216, "conduction": -3.713}, "HSE06_with_spin_orbit_shift": {"valence": -5.084, "conduction": -3.716}}, "edges_in_this_cell's_zone": ["K", "K"], "gap_eV": 1.367, "least_direct_gap_eV": 1.367, "vacuum_rise_from_far_to_facing_side_eV": 0.0, "before_relaxing": {"symbols": ["Te", "Mo", "Te"], "cell": [[3.5894, 0.0, 0.0], [-1.7947, 3.108512, 0.0], [0.0, 0.0, 17.58497]], "positions": [[0.0, 2.072341, 7.0], [0.0, 0.0, 8.792485], [0.0, 2.072341, 10.58497]]}, "relaxed": {"symbols": ["Te", "Mo", "Te"], "cell": [[3.542262, 0.0, 0.0], [-1.771131, 3.067689, 0.0], [0.0, 0.0, 17.591053]], "positions": [[-0.0, 2.045126, 7.0], [-0.0, 0.0, 8.795526], [-0.0, 2.045126, 10.591053]]}}, "alignment": "type II, with electrons in ZrSe₃ and holes in MoTe₂, 0.55 eV apart", "barriers_from_first_into_second_eV": {"electron": 0.816, "hole": -0.67}, "stack": {"principal_strains": [[0.0095, -0.0127], [0.0132, -0.0092]], "spacing_A": 3.694, "rigid_binding_meV_per_A2": 17.16, "rise_of_second_sheet_by_the_dipole_eV": -0.025, "before_relaxing": {"symbols": ["Zr", "Se", "Se", "Se", "Zr", "Se", "Se", "Se", "Zr", "Se", "Se", "Se", "Zr", "Se", "Se", "Se", "Zr", "Se", "Se", "Se", "Zr", "Se", "Se", "Se", "Zr", "Se", "Se", "Se", "Zr", "Se", "Se", "Se", "Zr", "Se", "Se", "Se", "Zr", "Se", "Se", "Se", "Zr", "Se", "Se", "Se", "Zr", "Se", "Se", "Se", "Zr", "Se", "Se", "Se", "Zr", "Se", "Se", "Se", "Zr", "Se", "Se", "Se", "Zr", "Se", "Se", "Se", "Te", "Mo", "Te", "Te", "Mo", "Te", "Te", "Mo", "Te", "Te", "Mo", "Te", "Te", "Mo", "Te", "Te", "Mo", "Te", "Te", "Mo", "Te", "Te", "Mo", "Te", "Te", "Mo", "Te", "Te", "Mo", "Te", "Te", "Mo", "Te", "Te", "Mo", "Te", "Te", "Mo", "Te", "Te", "Mo", "Te", "Te", "Mo", "Te"], "cell": [[10.767473, 0.0, 0.0], [-5.383737, 15.197445, 0.0], [0.0, 0.0, 27.26006]], "positions": [[0.729732, 8.548562, 8.64573], [1.87771, 10.448244, 7.0], [3.421807, 8.548562, 9.609542], [4.942078, 10.448244, 7.026639], [3.426521, 10.448244, 11.594277], [0.734447, 10.448244, 10.630465], [2.278542, 8.548562, 13.240007], [4.597911, 8.548562, 13.213368], [6.113469, 8.548562, 8.64573], [-3.506026, 10.448244, 7.0], [-1.96193, 8.548562, 9.609542], [-0.441659, 10.448244, 7.026639], [-1.957216, 10.448244, 11.594277], [6.118183, 10.448244, 10.630465], [7.662278, 8.548562, 13.240007], [-0.785826, 8.548562, 13.213368], [0.729732, 4.749201, 8.64573], [1.87771, 6.648882, 7.0], [3.421807, 4.749201, 9.609542], [4.942078, 6.648882, 7.026639], [3.426521, 6.648882, 11.594277], [0.734447, 6.648882, 10.630465], [2.278542, 4.749201, 13.240007], [4.597911, 4.749201, 13.213368], [6.113469, 4.749201, 8.64573], [7.261447, 6.648882, 7.0], [8.805543, 4.749201, 9.609542], [-0.441659, 6.648882, 7.026639], [-1.957216, 6.648882, 11.594277], [6.118183, 6.648882, 10.630465], [7.662278, 4.749201, 13.240007], [-0.785826, 4.749201, 13.213368], [0.729732, 0.94984, 8.64573], [1.87771, 2.849521, 7.0], [3.421807, 0.94984, 9.609542], [4.942078, 2.849521, 7.026639], [3.426521, 2.849521, 11.594277], [0.734447, 2.849521, 10.630465], [2.278542, 0.94984, 13.240007], [4.597911, 0.94984, 13.213368], [6.113469, 0.94984, 8.64573], [7.261447, 2.849521, 7.0], [8.805543, 0.94984, 9.609542], [-0.441659, 2.849521, 7.026639], [8.810257, 2.849521, 11.594277], [6.118183, 2.849521, 10.630465], [7.662278, 0.94984, 13.240007], [9.981647, 0.94984, 13.213368], [6.113469, 12.347924, 8.64573], [-3.506026, 14.247605, 7.0], [-1.96193, 12.347924, 9.609542], [-0.441659, 14.247605, 7.026639], [-1.957216, 14.247605, 11.594277], [-4.64929, 14.247605, 10.630465], [-3.105195, 12.347924, 13.240007], [-0.785826, 12.347924, 13.213368], [0.729732, 12.347924, 8.64573], [1.87771, 14.247605, 7.0], [3.421807, 12.347924, 9.609542], [4.942078, 14.247605, 7.026639], [3.426521, 14.247605, 11.594277], [0.734447, 14.247605, 10.630465], [2.278542, 12.347924, 13.240007], [4.597911, 12.347924, 13.213368], [3.899158, 10.30163, 20.26006], [3.899158, 12.327956, 18.464534], [3.899158, 10.30163, 16.669007], [5.693737, 7.262141, 20.26006], [5.693737, 9.288467, 18.464534], [5.693737, 7.262141, 16.669007], [7.488316, 4.222652, 20.26006], [7.488316, 6.248978, 18.464534], [7.488316, 4.222652, 16.669007], [9.282894, 1.183163, 20.26006], [9.282894, 3.209489, 18.464534], [9.282894, 1.183163, 16.669007], [0.31, 10.30163, 20.26006], [0.31, 12.327956, 18.464534], [0.31, 10.30163, 16.669007], [2.104579, 7.262141, 20.26006], [2.104579, 9.288467, 18.464534], [2.104579, 7.262141, 16.669007], [3.899158, 4.222652, 20.26006], [3.899158, 6.248978, 18.464534], [3.899158, 4.222652, 16.669007], [5.693737, 1.183163, 20.26006], [5.693737, 3.209489, 18.464534], [5.693737, 1.183163, 16.669007], [2.104579, 13.341119, 20.26006], [7.488316, 0.17, 18.464534], [2.104579, 13.341119, 16.669007], [-3.279158, 10.30163, 20.26006], [-3.279158, 12.327956, 18.464534], [-3.279158, 10.30163, 16.669007], [-1.484579, 7.262141, 20.26006], [-1.484579, 9.288467, 18.464534], [-1.484579, 7.262141, 16.669007], [0.31, 4.222652, 20.26006], [0.31, 6.248978, 18.464534], [0.31, 4.222652, 16.669007], [2.104579, 1.183163, 20.26006], [2.104579, 3.209489, 18.464534], [2.104579, 1.183163, 16.669007], [-1.484579, 13.341119, 20.26006], [3.899158, 0.17, 18.464534], [-1.484579, 13.341119, 16.669007], [5.693737, 13.341119, 20.26006], [0.31, 0.17, 18.464534], [5.693737, 13.341119, 16.669007]]}, "relaxed": {"symbols": ["Zr", "Se", "Se", "Se", "Zr", "Se", "Se", "Se", "Zr", "Se", "Se", "Se", "Zr", "Se", "Se", "Se", "Zr", "Se", "Se", "Se", "Zr", "Se", "Se", "Se", "Zr", "Se", "Se", "Se", "Zr", "Se", "Se", "Se", "Zr", "Se", "Se", "Se", "Zr", "Se", "Se", "Se", "Zr", "Se", "Se", "Se", "Zr", "Se", "Se", "Se", "Zr", "Se", "Se", "Se", "Zr", "Se", "Se", "Se", "Zr", "Se", "Se", "Se", "Zr", "Se", "Se", "Se", "Te", "Mo", "Te", "Te", "Mo", "Te", "Te", "Mo", "Te", "Te", "Mo", "Te", "Te", "Mo", "Te", "Te", "Mo", "Te", "Te", "Mo", "Te", "Te", "Mo", "Te", "Te", "Mo", "Te", "Te", "Mo", "Te", "Te", "Mo", "Te", "Te", "Mo", "Te", "Te", "Mo", "Te", "Te", "Mo", "Te", "Te", "Mo", "Te"], "cell": [[10.767473, 0.0, 0.0], [-5.383737, 15.197445, 0.0], [0.0, 0.0, 27.509504]], "positions": [[0.731415, 8.548023, 8.633942], [1.892359, 10.447397, 7.000586], [3.423322, 8.547379, 9.617914], [4.931939, 10.449178, 7.025547], [3.429393, 10.447466, 11.59583], [0.733912, 10.447812, 10.613919], [2.262695, 8.559293, 13.230601], [4.606829, 8.550193, 13.21654], [6.115123, 8.548368, 8.633877], [-3.491437, 10.447317, 7.0], [-1.960715, 8.550771, 9.618322], [-0.451635, 10.449245, 7.025483], [-1.958802, 10.447407, 11.603724], [6.119953, 10.448004, 10.615328], [7.648565, 8.542186, 13.239827], [-0.774446, 8.55066, 13.213839], [0.731382, 4.74904, 8.633275], [1.892309, 6.648204, 7.000103], [3.422195, 4.750856, 9.618872], [4.932087, 6.649914, 7.025505], [3.425169, 6.650855, 11.602881], [0.73596, 6.649078, 10.615261], [2.267206, 4.748346, 13.247025], [4.613026, 4.753096, 13.203285], [6.115077, 4.748824, 8.633811], [7.27611, 6.647769, 7.000917], [8.808063, 4.748873, 9.616955], [-0.451786, 6.649974, 7.025544], [-1.95454, 6.651737, 11.595688], [6.117625, 6.649959, 10.614103], [7.641411, 4.759227, 13.204084], [-0.779832, 4.753626, 13.213216], [0.731185, 0.949237, 8.633673], [1.892385, 2.848287, 7.000795], [3.424766, 0.950677, 9.6163], [4.931961, 2.850632, 7.025591], [3.427851, 2.850348, 11.597052], [0.734742, 2.850392, 10.61444], [2.256618, 0.944765, 13.197158], [4.603341, 0.947763, 13.211107], [6.115003, 0.949124, 8.632878], [7.276129, 2.848877, 7.000345], [8.805607, 0.949868, 9.619175], [-0.45175, 2.850461, 7.02557], [8.810821, 2.84937, 11.599028], [6.119121, 2.848687, 10.614668], [7.651384, 0.949448, 13.247869], [9.997316, 0.946303, 13.200007], [6.115058, 12.346949, 8.633379], [-3.491349, 14.246823, 7.000476], [-1.961458, 12.346703, 9.618672], [-0.451803, 14.248405, 7.025556], [-1.954883, 14.244858, 11.596163], [-4.649373, 14.246191, 10.614038], [-3.117759, 12.351123, 13.245907], [-0.773619, 12.342806, 13.209969], [0.731382, 12.347369, 8.633978], [1.892319, 14.246379, 7.000258], [3.424081, 12.34962, 9.617349], [4.932006, 14.248584, 7.025581], [3.426252, 14.245192, 11.601285], [0.735761, 14.247278, 10.614937], [2.260417, 12.334969, 13.217693], [4.605578, 12.343616, 13.215544], [3.898387, 10.29711, 20.490925], [3.899694, 12.33624, 18.700568], [3.896236, 10.301082, 16.899786], [5.69279, 7.26223, 20.49648], [5.692119, 9.294181, 18.695117], [5.694871, 7.251763, 16.904842], [7.487568, 4.221699, 20.505902], [7.486408, 6.255766, 18.707019], [7.487553, 4.212511, 16.925263], [9.282808, 1.17929, 20.507971], [9.284855, 3.217106, 18.716915], [9.280347, 1.182498, 16.926765], [0.309245, 10.297022, 20.49216], [0.308758, 12.334486, 18.700447], [0.311082, 10.300343, 16.8983], [2.103836, 7.260792, 20.495773], [2.102971, 9.295201, 18.697046], [2.103748, 7.251958, 16.908578], [3.898982, 4.222462, 20.506295], [3.900085, 6.254926, 18.705725], [3.896779, 4.211608, 16.923782], [5.692648, 1.179363, 20.509504], [5.692463, 3.214146, 18.716297], [5.696452, 1.181841, 16.921694], [2.103519, 13.333462, 20.498838], [7.486075, 0.179565, 18.716298], [2.103541, 13.349353, 16.913954], [-3.279998, 10.29641, 20.490786], [-3.280828, 12.336757, 18.70258], [-3.279571, 10.302238, 16.901994], [-1.484808, 7.261755, 20.496069], [-1.483944, 9.29467, 18.695911], [-1.486918, 7.251339, 16.907105], [0.308878, 4.223245, 20.50798], [0.308678, 6.253307, 18.705137], [0.312354, 4.212093, 16.919471], [2.103797, 1.178179, 20.506925], [2.102129, 3.218033, 18.71896], [2.103557, 1.184322, 16.928953], [-1.484734, 13.334687, 20.498453], [3.901115, 0.17883, 18.713495], [-1.486864, 13.347004, 16.911827], [5.692358, 13.334178, 20.499736], [0.308448, 0.175729, 18.713306], [5.695702, 13.345167, 16.908476]]}}, "run_times": ["r²SCAN+rVV10 relaxation of a free sheet in VASP, on 9×6 k-points (8 atoms): 1,345 s on 16 vCPUs (Intel Xeon).", "r²SCAN and HSE06 bands of a free sheet in VASP, on 12×10 k-points (8 atoms): 1,225 s on 60 vCPUs (Intel Xeon).", "r²SCAN bands of a free sheet with spin–orbit coupling in VASP, on 12×10 k-points (8 atoms): 183 s on 60 vCPUs (Intel Xeon).", "r²SCAN+rVV10 relaxation of a free sheet in VASP, on 9×9 k-points (3 atoms): 271 s on 16 vCPUs (Intel Xeon).", "r²SCAN and HSE06 bands of a free sheet in VASP, on 18×18 k-points (3 atoms): 262 s on 16 vCPUs (Intel Xeon).", "r²SCAN bands of a free sheet with spin–orbit coupling in VASP, on 36×36 k-points (3 atoms): 440 s on 16 vCPUs (Intel Xeon).", "r²SCAN+rVV10 search for the stack's spacing in VASP, on 2×2 k-points (109 atoms): 2,703 s on 60 vCPUs (AMD EPYC).", "r²SCAN+rVV10 relaxation of the stack in VASP, on 2×2 k-points (109 atoms): 3,190 s on 60 vCPUs (AMD EPYC).", "r²SCAN+rVV10 energy and dipole of the stack in VASP, on 2×2 k-points (109 atoms): 1,622 s on 60 vCPUs (AMD EPYC).", "r²SCAN+rVV10 energy and dipole of the stack's lower sheet in VASP, on 2×2 k-points (64 atoms): 700 s on 60 vCPUs (AMD EPYC).", "r²SCAN+rVV10 energy and dipole of the stack's upper sheet in VASP, on 2×2 k-points (45 atoms): 590 s on 60 vCPUs (AMD EPYC)."]}